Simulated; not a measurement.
{"formula": "C16H20CuMo6N6O22", "space_group": "P-1", "property": "band gap and magnetic moments under pressure", "method": {"name": "r²SCAN+rVV10, from cells of slightly less and more volume with the shape and atoms relaxed, at 0 K", "program": "dft", "known_error": "In our tests of r²SCAN on nine mostly stiff crystals without moments, the gap's dE/d ln V was on average 1.0 eV from the measured one and its dE/dP 7 meV per GPa, though a soft crystal's error per GPa can be many times that, and those tests say nothing of a magnet's slopes."}, "notes": ["Its molecules, chains or layers are only weakly bound to one another, so the modulus, and any slope per GPa, is rough.", "The remaining notes are on the crystal's structure and ground state.", "r²SCAN binds monovalent Cu in oxides too weakly against divalent Cu and the metal, by about 0.1 eV for each Cu atom in our test against measurement. So it makes Cu₂O unstable against CuO and Cu, though the real one is stable.", "Without a U, the gap in r²SCAN+rVV10 of a compound with moments on an open d shell can be several times too narrow.", "r²SCAN+rVV10 can choose the wrong magnetic order, or give one to a crystal that really has none."], "caution": "The crystal's structure or ground state is in some doubt; see the notes after the results.", "structure": {"cell": {"a": 7.606, "b": 9.802, "c": 10.322, "alpha": 106.11, "beta": 92.3, "gamma": 98.62}, "sites": [["Cu", "1a", 0, 0, 0], ["Mo", "2i", 0.0072, 0.8996, 0.6148], ["Mo", "2i", 0.3031, 0.1963, 0.6412], ["Mo", "2i", 0.491, 0.077, 0.359], ["C", "2i", 0.1542, 0.7247, 0.8856], ["C", "2i", 0.1705, 0.6103, 0.2955], ["C", "2i", 0.1841, 0.6463, 0.0657], ["C", "2i", 0.2133, 0.6156, 0.9289], ["C", "2i", 0.2186, 0.5393, 0.3855], ["C", "2i", 0.2254, 0.5726, 0.1642], ["C", "2i", 0.3254, 0.461, 0.128], ["C", "2i", 0.373, 0.3959, 0.2229], ["O", "2i", 0.0008, 0.7203, 0.5918], ["O", "2i", 0.0208, 0.0314, 0.2145], ["O", "2i", 0.0471, 0.128, 0.593], ["O", "2i", 0.2542, 0.9568, 0.6191], ["O", "2i", 0.2607, 0.0922, 0.4146], ["O", "2i", 0.2545, 0.1059, 0.0134], ["O", "2i", 0.3096, 0.235, 0.8154], ["O", "2i", 0.3329, 0.3599, 0.6076], ["O", "2i", 0.4264, 0.7451, 0.6201], ["O", "2i", 0.449, 1.0042, 0.187], ["O", "2i", 0.4817, 0.8737, 0.4028], ["N", "2i", 0.0921, 0.8163, 0.9882], ["N", "2i", 0.1091, 0.7668, 0.0957], ["N", "2i", 0.3198, 0.4367, 0.348], ["H", "2i", 0.0778, 0.8281, 0.1859], ["H", "2i", 0.0917, 0.6948, 0.3296], ["H", "2i", 0.1516, 0.7398, 0.7861], ["H", "2i", 0.1803, 0.5627, 0.4878], ["H", "2i", 0.2662, 0.5249, 0.8681], ["H", "2i", 0.2925, 0.1348, 0.9336], ["H", "2i", 0.3567, 0.3882, 0.4186], ["H", "2i", 0.3657, 0.4236, 0.0265], ["H", "2i", 0.3429, 0.0577, 0.0454], ["H", "2i", 0.4538, 0.3122, 0.2038]], "relaxed_in": "r²SCAN+rVV10", "starting_structure": "a measured one from the Crystallography Open Database"}, "values": {"gap_slope_with_pressure_meV_per_GPa": -73.0, "gap_slope_with_log_volume_eV": 1.83, "least_direct_gap_slope_with_log_volume_eV": 1.83, "log_moment_slope_with_log_volume": null, "hydrostatic_bulk_modulus_GPa": 25.1}, "ground_state": {"method": "r²SCAN+rVV10", "program": "dft", "energy_above_hull_meV_per_atom": 165, "band_gap_eV": 1.29, "magnetic_order": "ferromagnetic", "kind_of_order_is_decided_in_this_method": false}, "notes_on_the_results": {"notes": ["With 2% less and more volume (steps of 0.02 in ln V), and the shape and atoms relaxed, in the same magnetic order, the pressure changes by +0.56 and −0.45 GPa, which is a bulk modulus of 25.1 GPa. Each 1% of volume changes a by 0.12%, b by 0.46% and c by 0.23%, and the angles too.", "The r²SCAN+rVV10 gap changes by −36 meV when squeezed and by +37 meV when stretched, so dE/d ln V is 1.83 eV and dE/dP is −73.0 meV per GPa.", "The gap stays direct, so the least direct gap has nearly the same slope.", "The moments are too weak for a slope, at 0.016 μB per atom. From the squeezed cell to the stretched one, the integral of the spin density's size is 0.016, 0.016 and 0.016 μB per atom.", "The remaining notes are on the crystal's structure and ground state.", "The magnetic order is undecided, since the lowest states are too close to rank with confidence. The spins lie 7.6 Å or more apart and hardly couple, so they would be paramagnetic at all but the lowest temperatures."]}, "run_times": {"this_property": ["r²SCAN+rVV10 relaxation in a fixed cell, 11 runs (71 atoms, 60 k-points, spin-polarised): from 2.1 min (1 step) to 12 min (11 steps) on 16 vCPUs (Intel Xeon), summing to 80 min.", "r²SCAN+rVV10 single point with band energies, 3 runs (71 atoms, 60 k-points, spin-polarised): from 2.7 min to 3.5 min (both of those: bands at 67 k-points) on 16 vCPUs (Intel Xeon), summing to 9.7 min.", "Together these used 24 vCPU-hours."]}}